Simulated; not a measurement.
{"formula": "Ti5Si", "space_group": "R32", "property": "dilute substitutional solute", "of": {"solute": "Au"}, "method": {"name": "r²SCAN supercell, relaxed in a fixed cell and corrected for its strain", "program": "dft", "known_error": "In pure non-magnetic metals, plain r²SCAN missed 22 measured heats of solution by 0.13 eV on average and up to 0.5, 32 changes of volume by 0.6 Å³ and up to 3.8, with transition metals' the worst, and 18 bindings with a vacancy by 0.07 eV and up to 0.2, and all three heats at saturation were 0.3 to 0.7 eV too high; no compound was checked."}, "notes": ["One atom of Au took the place of one of Si or Ti in a supercell of 48 atoms that repeats every 10.1 Å, and the atoms were relaxed in the fixed cell. Each of three unlike sites was calculated.", "An element's sites are numbered in the order in which the structure lists them."], "values": {"replaces": "Si", "heat_of_solution_from_its_element_eV": -1.16, "chemical_potential_of_the_replaced_atom_for_that_heat_from_its_element_eV": -2.14, "heat_of_solution_at_saturation_eV": 0.39, "change_of_volume_Å3_per_solute_atom": 5.2}, "structure": {"cell": {"a": 5.033, "c": 13.266}, "sites": [["Ti", "6c", 0, 0, 0.1511], ["Ti", "9d", 0.6038, 0, 0], ["Si", "3b", 0, 0, 0.5]], "relaxed_in": "r²SCAN", "starting_structure": "a calculated one from the Materials Project"}, "ground_state": {"method": "r²SCAN", "program": "dft", "energy_above_hull_meV_per_atom": 53, "magnetic_order": "none"}, "notes_on_the_results": {"notes": ["Its heat of solution on Si is −1.16 eV, counted from fcc Au (space group Fm-3m), so dissolving it gives off heat. By these energies the host lies above a mixture of other phases, and so can't grow in equilibrium. The conditions that those would set stand in for its growth, with a chemical potential, counted from the element at 0 K, of −2.14 eV for Si. The heat would be 0.10 eV on Ti2 and 0.24 eV on Ti1. At saturation the heat on Si is 0.39 eV, with chemical potentials, counted from the elements at 0 K, of −1.55 eV for Au and −2.14 eV for Si, in equilibrium with elemental Ti, solid Ti₂Si (structure by analogy) and solid Ti₃Au from the Materials Project. That heat depends on how stable solid Ti₂Si really is, for which only a predicted structure was used. The higher the heat at saturation, the less dissolves. The host lies 53 meV per atom above its competing phases of other formulas, and is taken as level with them for the chemical potentials, which is a convention: setting them by the host and some of those phases could move a heat by many times that much.", "With the Au on Si, relaxing moves the nearest atoms: 12 Ti by 0.05 Å outwards. The Au stays on the site, and as nearest neighbours has 12 Ti at 2.75 to 2.95 Å. By the cell's stress and the host's bulk modulus, each atom of Au would swell the crystal by 5.2 Å³, or 32% of a mean atom's volume. This state has no moments, and no run started with one on the solute.", "On Ti2 the Au would change the volume by +0.2 Å³, and has 10 Ti at 2.66 to 3.13 Å and 2 Si at 2.84 Å. On Ti1 it would change the volume by +0.4 Å³, and has 9 Ti at 2.80 to 2.95 Å and 3 Si at 3.07 Å.", "No site between the atoms was calculated. Each cell was relaxed again after the Au had been pushed 0.3 Å off its place, so that no symmetry could hold it. That gained no more than 0.02 eV. A lower form may still have been missed. Zero-point motion and the entropy of vibrations are left out."]}, "run_times": {"this_property": ["Choice of a supercell: 3 s on 16 vCPUs (AMD EPYC).", "r²SCAN single point, 3 runs (6 atoms, 12×12×12 k-mesh): 28 to 46 s each on 4 vCPUs (Intel Xeon), summing to 1.7 min.", "r²SCAN single point, 6 runs (48 atoms): from 32 s to 4.3 min (both of those: 25 k-points, spin-polarised) on 16 vCPUs, summing to 13 min.", "r²SCAN relaxation in a fixed cell, 9 runs (48 atoms, 25 k-points): from 14 s (5 steps) to 2.1 min (6 steps) on 16 vCPUs, summing to 9.1 min.", "Together these used 6.0 vCPU-hours.", "Its runs, timed or not, include those on the perfect crystal, but not any shared ones behind its elements' energies and its competing phases."]}}